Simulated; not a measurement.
{"step": "SiF2I* → SiF2* + I*", "face": "HfSi(210)", "about": "Part of a network of reactions for the thermal atomic layer deposition of HfSi on itself. The slab was cut from the crystal at rev-vdW-DF2's lattice (a = 6.878, b = 3.778, c = 5.234 Å), and is 6.0 Å thick, with its lowest 42% of atoms held and Si outermost. In rev-vdW-DF2 it had the lowest surface energy of 39 endings of 9 low-index faces that aren't polar, each in its smallest cell, at chemical potentials midway between those of the film's equilibria with its two neighbouring solids. In rev-vdW-DF2's tests of this slab with Cl, CO and an adatom, a finer k-mesh than the energies' moved an energy of adsorption by up to 0.004 eV (0.2%), a wider cell (where the site was the same) by 0.009 eV (0.5%), and more held layers by 0.07 eV (4.1%), where the percentages are of those energies' mean size.", "method": "Plane-wave PAW DFT in our DFT code. rev-vdW-DF2 made the structures and vibrations, from starts that learned potentials proposed, and r²SCAN+rVV10, optB88-vdW and RPBE are single points on those structures. optB88-vdW is close kin to rev-vdW-DF2, so their agreement shows little, and RPBE has no dispersion, so it binds large fragments too weakly. A star marks what is adsorbed. Each fragment is alone in its cell on a clean face, where a film that grows is crowded and rough. Energies are electronic, with no zero-point energy unless they say so. The slab is Hf24Si24, with its lowest 20 atoms held, in a cell of 1.07 nm² by 22.5 Å, with a dipole correction. Its k-mesh is 2×2 shifted for structures and 3×3 for energies, which are extrapolated from a Gaussian smearing of 0.2 eV. Each energy had a search for lower electronic states. rev-vdW-DF2's also tested for a magnet, and the other methods have spin only where it found one. Wavenumbers are with the slab held still, so by the reduced mass the stretch of a bond to one of its atoms is too low, by up to about half where that atom is much the lighter. Reactants and products are each at their lowest found, and apart, from runs that aren't among those timed here. Atoms count as bonded within 1.22 times the sum of their covalent radii plus 0.1 Å, and hollows of different stacking aren't told apart.", "search": "The learned potential PET-MAD began 18 scans and 40 guesses with the bonds half made, and refined the lowest, which it also tried at 24 other places. Another learned potential climbed from 32 copies of the lowest tops. DFT tried 3 of the lowest paths, and a lower one may exist. Moves between sites and conformers are taken to be faster than the step. One calculator jumped between all these structures, which is the likely cause of any warning on its trajectory's energy.", "known_errors": ["Against 15 barriers of small molecules on Ru, Rh, Ir and NiAl, derived from measurements (three are those of functionals that match molecular beams, one of them RPBE), the mean absolute error was 0.41 eV (46% of the mean size) in rev-vdW-DF2, 0.50 (55%) in r²SCAN+rVV10, 0.35 (39%) in optB88-vdW and 0.16 (18%) in RPBE. On average rev-vdW-DF2 put the 7 from the gas 0.56 eV (77%) too low, the 5 splittings on the surface 0.29 eV (31%) too low and the 3 recombinations 0.28 eV (22%) too high. In rev-vdW-DF2, 29 differences between them of over 0.2 eV (0.87 on average) were 58% off, and 86% had the right sign. So rev-vdW-DF2 missed our pass mark (0.2 eV and 25%, with differences under 50% off and 85% right in sign). RPBE met it. Trends between faces are barely tested. No measured case had a halogen, a precursor or a large ligand, or was on Mo or a silicide.", "A random 162 steps were searched again on PET-MAD alone, about three times as hard and from another seed. In rev-vdW-DF2 its top was over 0.1 eV lower (about 14% of a typical barrier) in 24, and that much higher in 11. Only 10 of the lower ones were converged saddles that lead to the products, and those were at most 0.5 eV lower.", "As a test of the program alone, VASP made r²SCAN+rVV10 single points on the same structures for 1099 steps of smaller fragments without spin. Its barriers differed from our DFT code's by a mean 0.004 eV (0.6% of their mean size), and by at most 0.03."], "outcome": "The top is a saddle that was converged on DFT's forces, with a negative curvature along its mode. DFT relaxations from its two sides gave the structures before and after it. Those could stop at 0.05 eV/Å, so either may be a shelf and no true minimum.", "top_above_the_reactants_eV": {"rev-vdW-DF2": 0.08, "r²SCAN+rVV10": 0.11, "optB88-vdW": 0.07, "RPBE": 0.06, "range": "0.05 eV, of values near zero (0.04 eV without RPBE)"}, "reaction_energy_eV": {"rev-vdW-DF2": 0.04, "r²SCAN+rVV10": 0.04, "optB88-vdW": 0.02, "RPBE": -0.06, "range": "0.10 eV, of values near zero (0.02 eV without RPBE)", "signs": "differ, but only by RPBE's"}, "rates": {"about": "By transition-state theory, at kT/h over the highest in free energy of the top and the two sides, with no tunnelling, diffusion or count of equivalent paths. Where two fragments meet, a constant is per site, and is to be multiplied by both coverages. The adsorbate's atoms vibrate harmonically on a rigid slab, with imaginary modes and those under 50 cm⁻¹ raised to that, which understates the entropy of what is loosely bound.", "°C": [200, 300, 400], "forward": {"rev-vdW-DF2_zero_point_change_to_the_top_eV": -0.01, "rev-vdW-DF2_prefactor_over_the_top_at_300_°C_per_s": "3.7e+12", "log10_rate_constant_per_s": {"rev-vdW-DF2": [11.8, 12.0, 12.1], "r²SCAN+rVV10": [11.5, 11.7, 11.8], "optB88-vdW": [11.9, 12.1, 12.2], "RPBE": [12.0, 12.1, 12.2], "range": [0.5, 0.4, 0.4], "range_without_RPBE": [0.4, 0.4, 0.4]}}, "backward": {"rev-vdW-DF2_zero_point_change_to_the_top_eV": -0.01, "rev-vdW-DF2_prefactor_over_the_top_at_300_°C_per_s": "2.8e+12", "log10_rate_constant_per_s": {"rev-vdW-DF2": [12.1, 12.1, 12.2], "r²SCAN+rVV10": [11.7, 11.9, 12.0], "optB88-vdW": [12.0, 12.1, 12.2], "RPBE": [11.2, 11.4, 11.6], "range": [0.9, 0.7, 0.6], "range_without_RPBE": [0.4, 0.2, 0.2]}}}, "in_rev-vdW-DF2": {"apart": {"SiF2I*": "F to 1 Hf; Si to 2 Hf; I to 1 Hf", "SiF2*": "Si to 2 Hf and 1 Si; F to 1 Hf", "I*": "I to 1 Hf"}, "along_the_path": {"before": {"eV_against_the_top_on_the_structures_mesh": -0.07, "parting_Si2–I4_Å": 2.75, "bonded": "F to 1 Hf; Si to 2 Hf; I to 1 Hf"}, "top": {"eV_against_the_top_on_the_structures_mesh": 0.0, "parting_Si2–I4_Å": 3.38, "bonded": "F to 1 Hf; Si to 2 Hf and 1 Si; I to 1 Hf"}, "after": {"eV_against_the_top_on_the_structures_mesh": -0.05, "parting_Si2–I4_Å": 4.37, "bonded": "F to 1 Hf; Si to 2 Hf and 1 Si; I to 1 Hf"}}, "at_the_top": {"bonds_to_the_slab_Å": {"F1–Hf(s)": [2.3], "Si2–Hf(s)": [2.58, 3.1], "Si2–Si(s)": [2.86], "I4–Hf(s)": [2.84]}, "own_bonds_Å": {"F1–Si2": 1.74, "Si2–F3": 1.61}, "bader_charge_e": -0.88, "bader_charges_e": {"F1": -0.87, "Si2": 1.34, "F3": -0.85, "I4": -0.5}, "work_function_eV": {"clean": 4.4, "with_it": 5.09}, "d_band_centre_of_the_bonded_atoms_when_clean_eV": 1.4, "largest_move_of_a_slab_atom_Å": 0.23, "wavenumbers_cm-1": "47i 39 40 94 111 131 172 190 228 350 557 842", "structure_Å": "F1 0.00 0.00 1.82; Si2 0.75 1.55 1.58; F3 1.47 1.63 3.01; I4 -1.95 3.32 2.58; Hf(s) 0.22 -0.87 -0.30; Hf(s) 0.89 2.39 -0.86; Si(s) 2.70 0.21 -0.04; Hf(s) -2.15 3.77 -0.21"}}, "run_times": ["a search for a fragment's poses with the learned potential PET-MAD (52 atoms): 321 s on 16 vCPUs (Intel Xeon).", "a search for a step's saddles with the learned potential PET-MAD (52 atoms): 338 s on 16 vCPUs (Intel Xeon).", "rev-vdW-DF2 search for a saddle and its ends in our DFT code, with the learned potential PET-MAD choosing the steps, 2 runs (52 atoms): 273 to 348 s each on 16 vCPUs (AMD EPYC, Intel Xeon).", "rev-vdW-DF2 relaxation of a slab in our DFT code (48 atoms): 69 s on 16 vCPUs (Intel Xeon).", "rev-vdW-DF2 single point on a slab in our DFT code, with a search for lower electronic states, 3 runs (48 to 52 atoms): 25 to 322 s each on 16 vCPUs (Intel Xeon).", "r²SCAN+rVV10 single point on a slab in our DFT code, with a search for lower electronic states, 2 runs (48 to 52 atoms): 90 to 122 s each on 16 vCPUs (AMD EPYC).", "optB88-vdW single point on a slab in our DFT code, with a search for lower electronic states, 2 runs (48 to 52 atoms): 35 to 50 s each on 16 vCPUs (AMD EPYC).", "RPBE single point on a slab in our DFT code, with a search for lower electronic states, 2 runs (48 to 52 atoms): 24 to 39 s each on 16 vCPUs (AMD EPYC, Intel Xeon).", "searches for saddles and their ends with a learned potential, and not DFT (52 atoms): 16 s on one shared H100.", "rev-vdW-DF2 force constants of an adsorbate by finite differences in our DFT code (52 atoms): 286 s on 16 vCPUs (AMD EPYC)."]}